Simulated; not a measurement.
{"material": "amorphous SiO₂/largely crystalline HfO₂ with an oxide layer of 75% Li and 25% Eu", "family": "dipole layers between amorphous silica and largely crystalline hafnia", "design": {"dopant": "Li", "codopant": "Eu", "share": 25}, "added_cations_1e14_per_cm2": {"Eu": 1.81, "Li": 5.44}, "method": "Learned potentials made this structure. NEP89 quenched the two films, and PET-MAD relaxed them, and then, with every mass set to 25 u, melted the middle of the stack at 5000 K, held it at 3200 K for 4.5 ps, cooled it to 1400 K in 9 ps and then to 100 K, and relaxed it. r²SCAN in VASP at 420 eV (PAW, Γ point, dipole correction) then relaxed it for up to 12 steps, towards 0.12 eV/Å. Atoms tagged 0 stayed where the potentials put them, and those tagged 2 moved as one body. A threshold shift is the vacuum step of a blank, which is the same stack with a layer of HfO₂, less this stack's. The learned potential is poor for open 4f shells, so it melted Y in place of Eu, and only the DFT relaxation tells the two apart. There Eu is trivalent, with its 4f electrons held in the core, so their levels are left out of the gap. Our DFT code has no PAW file of Eu, Gd or Yb with 4f in the core, so VASP calculated these cells. The undoped ones are our DFT code's.", "check_against_measurements": "This method missed its check: for six elements, differences between mean shifts were 0.32 V off, where 0.25 was allowed and predicting no change gives 0.44. That supports a large change's direction, and not its size. The other quantities are unchecked. No measured shift was compared for Eu. No measured shift was compared for Li.", "limits": "There is no silicon channel, gate metal or fixed charge, and the layer was put at the interface by hand. The potentials have no explicit long-range electrostatics. PET-MAD's energies favour large dipoles more than r²SCAN's do, so it probably exaggerates differences between layers. The slab's free faces can set its gap. The melt's height is fixed by an assumed volume for each oxide, which the added thickness mostly repeats.", "note": "This is one small glass. Its step scatters from glass to glass by 0.6 to 1.2 V, depending on the layer, so only the mean of many is a prediction. A state's shares are of its weight inside VASP's PAW spheres, and another division would give other shares.", "zero_of_the_shifts": "The blank only adds HfO₂ to HfO₂, which should shift nothing, yet its vacuum step lies 0.26 ± 0.05 V from that of the stack with no layer, for an unknown cause. So the zero of these shifts is unsure by about that much, and those from the blank were mostly more negative than the measured ones.", "threshold_shift_of_all_cells_V": {"mean": -0.708, "standard_error": 0.075, "cells": 128, "mean_from_the_stack_with_no_layer": -0.443}, "r2SCAN": {"vacuum_step_hafnia_less_silica_eV": -0.802, "slab_gap_eV": 4.234, "highest_filled_state_shares": {"O": 0.9, "Si": 0.0, "Hf": 0.09, "Li": 0.01, "Eu": 0.0}, "lowest_empty_state_shares": {"O": 0.16, "Si": 0.01, "Hf": 0.83, "Li": 0.0, "Eu": 0.0}, "threshold_shift_V": -0.567, "largest_force_left_eV_per_angstrom": 0.12, "dopants": {"Eu": {"effective_coordination_number": 5.65, "oxygen_bond_angstrom": 2.324, "share_of_its_oxygens_on_Si": 0.67, "share_of_its_oxygens_on_Hf": 0.67}, "Li": {"effective_coordination_number": 3.23, "oxygen_bond_angstrom": 2.002, "share_of_its_oxygens_on_Si": 0.73, "share_of_its_oxygens_on_Hf": 0.45}}, "Si_O_Si_bridges": 42, "oxygens_on_one_Si": 14, "O_O_bonds": 0}, "structure_from_the_learned_potentials": {"cell_angstrom": [10.5, 10.5, 28.0], "elements": "O O Si O O O O Si Si O O Si O O O Si O O Si Si Si O O Si O O O Si O O Si Si O O O O O Si Si O O O Si Si O O Si O O Si O O O O O O O O O Si O Si Si O O O O Si Si O O Si Hf O O O Hf Hf O O O Hf O Hf O Hf Hf O O Hf Hf O O O O Hf O O O O Hf Hf O Hf Hf O O O O O O O O O Hf Hf Hf Hf O O O O O Hf O O Hf O O O O Hf O O O Hf Hf O O O Hf O O O O O Li O O Eu Li Li O Li Li Eu Li O", "tags": "10001011101011000110110111110011001110110101000100010101111001010000100011221212111121222222212221121212211211221112122212211111111212221122122111111111111111", "positions_angstrom": [[7.209, 2.254, 10.062], [0.514, 7.755, 8.111], [7.578, 5.099, 6.149], [5.448, 2.96, 7.503], [9.34, 9.007, 15.198], [6.96, 9.418, 5.932], [8.625, 7.906, 11.644], [0.006, 2.314, 15.465], [2.645, 0.53, 9.555], [1.35, 4.02, 5.565], [9.325, 6.517, 14.318], [0.034, 3.964, 6.549], [1.262, 1.311, 9.757], [4.007, 1.146, 13.194], [3.249, 5.728, 5.795], [6.077, 6.374, 8.403], [7.47, 6.648, 5.575], [9.682, 6.293, 9.659], [10.226, 0.986, 10.211], [3.808, 7.034, 6.559], [5.226, 5.195, 10.993], [1.633, 5.877, 14.72], [5.039, 7.69, 5.73], [8.708, 9.544, 11.656], [1.506, 4.73, 12.151], [7.712, 10.102, 10.538], [5.439, 0.553, 10.88], [4.279, 7.612, 12.572], [6.71, 7.757, 7.836], [0.316, 5.029, 7.741], [6.75, 0.742, 9.887], [8.647, 7.543, 15.302], [4.504, 6.445, 7.933], [2.979, 3.756, 7.636], [10.21, 9.998, 11.07], [3.002, 10.441, 11.044], [8.988, 5.298, 12.024], [4.164, 3.02, 8.46], [9.546, 6.604, 11.235], [8.329, 10.154, 13.122], [4.05, 3.232, 5.312], [1.841, 6.064, 9.693], [5.555, 2.891, 5.897], [8.497, 10.356, 14.769], [9.461, 0.794, 8.743], [3.743, 1.508, 8.869], [9.966, 0.881, 7.214], [3.634, 5.238, 11.331], [0.534, 10.145, 6.901], [2.902, 4.169, 6.045], [2.411, 9.718, 8.64], [6.218, 5.968, 9.905], [6.595, 4.036, 5.385], [6.147, 4.332, 11.958], [0.008, 2.388, 6.937], [10.239, 3.537, 14.442], [4.683, 9.215, 12.729], [5.476, 6.771, 11.963], [0.541, 6.941, 11.818], [0.559, 6.25, 8.752], [9.084, 4.483, 5.983], [4.345, 0.138, 11.975], [1.488, 8.949, 7.555], [4.792, 3.871, 9.684], [8.576, 0.774, 6.403], [6.12, 1.372, 5.722], [6.996, 5.216, 7.684], [7.029, 0.372, 6.658], [2.136, 6.016, 11.32], [2.605, 8.134, 6.669], [6.599, 0.377, 8.282], [6.583, 7.89, 6.212], [3.445, 5.53, 15.339], [3.228, 8.989, 19.0], [6.561, 5.52, 22.68], [1.642, 0.272, 20.874], [3.524, 1.88, 15.005], [2.753, 9.018, 21.156], [8.271, 8.9, 19.07], [9.419, 3.77, 20.675], [9.448, 1.14, 15.033], [0.194, 5.246, 13.608], [7.579, 4.136, 16.781], [8.927, 3.716, 18.261], [4.118, 2.022, 22.644], [6.8, 6.144, 17.136], [0.166, 0.268, 22.261], [4.172, 0.272, 20.68], [9.367, 2.021, 22.635], [2.756, 2.021, 21.164], [8.003, 5.519, 21.152], [9.366, 5.524, 22.631], [6.562, 9.014, 22.68], [2.794, 4.062, 16.63], [1.31, 2.019, 22.688], [5.417, 0.266, 22.265], [4.169, 3.768, 20.68], [8.778, 7.006, 16.872], [1.507, 1.696, 15.229], [6.888, 3.767, 20.873], [4.069, 7.136, 18.535], [5.416, 7.266, 22.258], [2.784, 5.56, 19.024], [5.417, 3.767, 22.266], [8.004, 2.018, 21.158], [5.473, 5.704, 18.513], [0.145, 5.092, 18.462], [1.639, 3.769, 20.874], [8.941, 0.252, 17.406], [3.598, 7.148, 16.621], [9.416, 7.268, 20.669], [6.889, 0.268, 20.87], [1.406, 0.384, 17.882], [8.099, 5.558, 18.95], [6.221, 3.496, 15.285], [0.164, 3.769, 22.263], [1.87, 3.905, 18.277], [2.753, 5.521, 21.158], [1.308, 5.522, 22.682], [9.42, 0.273, 20.673], [2.841, 2.223, 18.993], [4.167, 7.267, 20.674], [6.561, 2.015, 22.684], [3.504, 0.34, 18.266], [3.56, 10.461, 16.153], [7.032, 7.458, 15.149], [10.246, 10.274, 18.704], [4.018, 3.75, 14.279], [4.081, 7.209, 14.124], [7.301, 2.743, 13.928], [7.055, 10.215, 15.578], [0.164, 7.269, 22.255], [5.513, 0.392, 18.225], [1.636, 7.27, 20.863], [4.119, 9.017, 22.63], [8.003, 9.018, 21.15], [7.123, 9.967, 17.728], [0.412, 8.446, 18.417], [6.887, 7.268, 20.863], [1.31, 9.016, 22.68], [9.768, 6.927, 18.655], [9.368, 9.02, 22.626], [4.117, 5.522, 22.636], [10.438, 2.896, 17.037], [5.122, 2.148, 16.119], [8.128, 2.185, 19.08], [1.568, 10.407, 16.112], [2.855, 7.517, 11.771], [9.692, 2.072, 11.202], [5.033, 8.692, 15.477], [6.627, 3.627, 8.975], [1.37, 8.776, 11.535], [5.567, 5.376, 15.721], [7.168, 6.359, 12.767], [3.234, 3.791, 12.473], [7.994, 3.196, 11.964], [5.438, 3.988, 19.303], [5.949, 8.15, 17.498]]}, "structure_after_r2SCAN": {"cell_angstrom": [10.5, 10.5, 28.0], "elements": "O O Si O O O O Si Si O O Si O O O Si O O Si Si Si O O Si O O O Si O O Si Si O O O O O Si Si O O O Si Si O O Si O O Si O O O O O O O O O Si O Si Si O O O O Si Si O O Si Hf O O O Hf Hf O O O Hf O Hf O Hf Hf O O Hf Hf O O O O Hf O O O O Hf Hf O Hf Hf O O O O O O O O O Hf Hf Hf Hf O O O O O Hf O O Hf O O O O Hf O O O Hf Hf O O O Hf O O O O O Li O O Eu Li Li O Li Li Eu Li O", "tags": "10001011101011000110110111110011001110110101000100010101111001010000100011221212111121222222212221121212211211221112122212211111111212221122122111111111111111", "positions_angstrom": [[7.189, 2.228, 10.092], [0.514, 7.755, 8.111], [7.578, 5.099, 6.149], [5.448, 2.96, 7.503], [9.327, 8.937, 15.037], [6.96, 9.418, 5.932], [8.622, 7.87, 11.614], [-0.05, 2.249, 15.327], [2.647, 0.53, 9.55], [1.35, 4.02, 5.565], [9.42, 6.427, 14.291], [0.034, 3.964, 6.549], [1.262, 1.305, 9.737], [3.984, 1.144, 13.189], [3.249, 5.728, 5.795], [6.077, 6.374, 8.403], [7.47, 6.648, 5.575], [9.681, 6.276, 9.648], [10.238, 0.958, 10.2], [3.808, 7.034, 6.559], [5.24, 5.222, 11.008], [1.662, 5.733, 14.604], [5.039, 7.69, 5.73], [8.697, 9.5, 11.582], [1.5, 4.657, 12.046], [7.709, 10.045, 10.457], [5.45, 0.495, 10.903], [4.236, 7.593, 12.505], [6.71, 7.757, 7.836], [0.316, 5.029, 7.741], [6.739, 0.716, 9.886], [8.656, 7.468, 15.185], [4.504, 6.445, 7.933], [2.979, 3.756, 7.636], [10.21, 9.947, 11.013], [2.997, 10.438, 11.037], [8.983, 5.251, 12.003], [4.164, 3.02, 8.46], [9.528, 6.563, 11.226], [8.278, 10.135, 13.02], [4.05, 3.232, 5.312], [1.859, 6.052, 9.66], [5.555, 2.891, 5.897], [8.463, 10.288, 14.661], [9.461, 0.794, 8.743], [3.743, 1.508, 8.869], [9.966, 0.881, 7.214], [3.652, 5.258, 11.367], [0.534, 10.145, 6.901], [2.902, 4.169, 6.045], [2.411, 9.718, 8.64], [6.248, 5.899, 9.88], [6.595, 4.036, 5.385], [6.169, 4.412, 12.024], [0.008, 2.388, 6.937], [10.139, 3.44, 14.271], [4.609, 9.195, 12.76], [5.472, 6.851, 11.844], [0.536, 6.883, 11.802], [0.559, 6.25, 8.752], [9.084, 4.483, 5.983], [4.326, 0.128, 11.986], [1.488, 8.949, 7.555], [4.763, 3.856, 9.712], [8.576, 0.774, 6.403], [6.12, 1.372, 5.722], [6.996, 5.216, 7.684], [7.029, 0.372, 6.658], [2.129, 5.99, 11.284], [2.605, 8.134, 6.669], [6.599, 0.377, 8.282], [6.583, 7.89, 6.212], [3.455, 5.456, 15.271], [3.251, 8.91, 18.873], [6.603, 5.437, 22.544], [1.684, 0.189, 20.738], [3.463, 1.862, 14.998], [2.795, 8.936, 21.02], [8.298, 8.811, 18.951], [9.461, 3.687, 20.539], [9.42, 1.058, 14.917], [0.204, 5.149, 13.507], [7.558, 4.059, 16.691], [8.937, 3.64, 18.133], [4.161, 1.939, 22.508], [6.821, 6.049, 17.042], [0.209, 0.185, 22.125], [4.214, 0.189, 20.544], [9.41, 1.938, 22.499], [2.798, 1.938, 21.028], [8.045, 5.436, 21.016], [9.408, 5.441, 22.495], [6.604, 8.932, 22.544], [2.767, 3.95, 16.521], [1.352, 1.937, 22.552], [5.46, 0.183, 22.129], [4.212, 3.686, 20.544], [8.753, 6.984, 16.774], [1.461, 1.657, 15.107], [6.93, 3.684, 20.737], [4.12, 7.066, 18.42], [5.458, 7.183, 22.122], [2.826, 5.479, 18.901], [5.459, 3.684, 22.13], [8.047, 1.935, 21.021], [5.496, 5.613, 18.408], [0.168, 5.015, 18.322], [1.681, 3.686, 20.738], [8.939, 0.139, 17.27], [3.57, 7.065, 16.536], [9.459, 7.185, 20.532], [6.931, 0.185, 20.734], [1.4, 0.32, 17.784], [8.139, 5.486, 18.834], [6.126, 3.415, 15.26], [0.206, 3.686, 22.127], [1.899, 3.85, 18.2], [2.795, 5.438, 21.022], [1.351, 5.439, 22.546], [9.463, 0.19, 20.537], [2.858, 2.142, 18.876], [4.209, 7.184, 20.538], [6.604, 1.933, 22.548], [3.504, 0.263, 18.15], [3.507, 10.435, 16.043], [7.054, 7.345, 14.961], [10.244, 10.189, 18.572], [4.066, 3.687, 14.23], [4.062, 7.086, 14.025], [7.152, 2.52, 13.956], [7.032, 10.105, 15.479], [0.206, 7.186, 22.119], [5.506, 0.225, 18.062], [1.678, 7.187, 20.727], [4.161, 8.934, 22.494], [8.045, 8.935, 21.014], [7.138, 9.839, 17.604], [0.411, 8.369, 18.267], [6.929, 7.186, 20.727], [1.353, 8.933, 22.544], [9.79, 6.852, 18.527], [9.41, 8.937, 22.489], [4.159, 5.439, 22.499], [10.373, 2.822, 16.887], [5.011, 2.147, 16.179], [8.167, 2.1, 18.955], [1.537, 10.359, 15.991], [2.818, 7.52, 11.706], [9.714, 2.011, 11.225], [4.992, 8.663, 15.37], [6.626, 3.653, 9.033], [1.339, 8.772, 11.492], [5.556, 5.334, 15.654], [7.045, 6.246, 12.839], [3.265, 3.72, 12.409], [7.999, 3.11, 12.055], [5.49, 3.875, 19.167], [5.964, 8.024, 17.391]]}, "run_times": ["melt and quench of 2 cells with the learned potential PET-MAD, 64 runs (158 atoms): 2,385 to 8,023 s each on 4 vCPUs (AMD EPYC, Intel Xeon).", "r²SCAN relaxation in VASP, 128 runs (158 atoms): 841 to 3,343 s each on 16 vCPUs (AMD EPYC, Intel Xeon).", "HSE06 single point in VASP, 4 runs (158 atoms): 1,158 to 1,667 s each on 16 vCPUs (AMD EPYC, Intel Xeon)."]}